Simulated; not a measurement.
{"formula": "Sc3NiIr2", "space_group": "Cmmm", "property": "electric field gradients and quadrupole couplings", "method": {"name": "r²SCAN", "program": "our DFT code", "known_error": "These runs use's own PAW data, which differ from the ground state's."}, "notes": ["The gradients are for atoms at rest. Vzz is the tensor's principal value of largest size. A coupling is the size of eQVzz/h, for the isotope's tabulated quadrupole moment Q (Stone, IAEA, INDC(NDS)-0833, 2021). A site's number counts its element's sites in the structure's order.", "Spin–orbit coupling is left out, which can move the gradients at and beside Ir. In our tests it moved some heavy elements' by next to nothing, and Bi's in Bi₂Se₃ by over half."], "caution": "Some of these results are doubtful; see the notes after them.", "structure": {"cell": {"a": 4.549, "b": 13.641, "c": 3.157}, "sites": [["Sc", "2a", 0, 0, 0], ["Sc", "4i", 0, 0.3347, 0], ["Ni", "2c", 0.5, 0, 0.5], ["Ir", "4j", 0, 0.1659, 0.5]], "relaxed_in": "r²SCAN", "starting_structure": "a calculated one from the Alexandria database"}, "values": {"sites": {"Sc1": {"Vzz_1e21_V_per_m2": -2.63, "asymmetry": 0.86, "isotope": "45Sc", "quadrupole_coupling_size_MHz": 14.0, "highest_NQR_line_MHz": 2.76}, "Sc2": {"Vzz_1e21_V_per_m2": -1.46, "asymmetry": 0.37, "isotope": "45Sc", "quadrupole_coupling_size_MHz": 7.77, "highest_NQR_line_MHz": 1.64}, "Ni": {"Vzz_1e21_V_per_m2": 0.93, "asymmetry": 0.16, "isotope": "61Ni", "quadrupole_coupling_size_MHz": 3.65, "highest_NQR_line_MHz": 1.83}, "Ir": {"Vzz_1e21_V_per_m2": -7.55, "asymmetry": 0.2, "Vzz_axis": "along c", "isotope": "191Ir", "quadrupole_coupling_size_MHz": 149, "highest_NQR_line_MHz": 75.0}}}, "ground_state": {"method": "r²SCAN", "program": "our DFT code", "energy_above_hull_meV_per_atom": 16, "magnetic_order": "none"}, "notes_on_the_results": {"notes": ["By Löwdin's projections in our DFT code, Ir's d orbitals hold 8.14 electrons, and dxy + dx²−y² − (dxz + dyz)/2 − dz² is +0.04, with z along the axis of Vzz. These counts move charge from anions to cations, so they compare only between sites with like neighbours, and to about 0.03 electron. A positive imbalance makes Vzz more positive, but uneven p orbitals, which aren't counted, often outweigh it.", "The gradient at Ir is less sure than the known error says.", "The gradient at Ni is less sure than the known error says. In our repeats of gradients over 0.3 × 10²¹ V/m² that passed our other checks, our DFT code's and VASP's sizes differed by over a quarter at 17 of 48 sites of Ni, against 4% of the sites of most other elements.", "At Sc1, Sc2 and Ni, a coarser mesh of k-points may change the gradient by up to a quarter, or by 0.04 × 10²¹ V/m² where it is small.", "Where the asymmetry is near 1, Vzz's sign and axis say little.", "The remaining notes are on the crystal's structure and ground state.", "Another structure of this formula, one built by analogy with a form of Sc₃NiPt₂, in space group P-3m1, lies 15 meV per atom below the crystal."]}, "run_times": {"this_property": ["Our DFT code, r²SCAN single point with electric field gradients (6 atoms, 3,888 k-points): 50 s on 4 vCPUs (Intel Xeon).", "Our DFT code, r²SCAN single point with electric field gradients on a coarser k-mesh as a check (6 atoms, 1,920 k-points): 48 s on 4 vCPUs (Intel Xeon).", "Our DFT code, r²SCAN single point (6 atoms, 864 k-points): 24 s on 4 vCPUs (AMD EPYC).", "Together these used 8.1 vCPU-minutes."]}}